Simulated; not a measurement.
{"formula": "Sc2UO6", "space_group": "P4_2/mnm", "property": "relaxed structure and formation energy", "method": {"name": "r²SCAN", "program": "dft", "known_error": "On compounds of Pa to Cm in our tests, with or without rVV10, it missed over 50 measured formation enthalpies by 0.07 to 0.08 eV per atom and 147 volumes by 2.2% on average. Its competing phases and elements may have used any of our builds. Put on one zero, their energies agreed within 0.13 meV per atom in nine of ten, but about one magnetic run in fifty ended in another state."}, "notes": ["A learned potential took the relaxation's first steps, and DFT finished it. No distortion of lower symmetry was looked for, except any that an order of spins or orbitals brings, so the crystal may be unstable against one.", "The values with spin–orbit coupling rest on a further run, with no atom moved. All the others leave it out. With Pa to Cm we haven't tested the coupling's effect on the formation energy against measurement, and it can differ much between functionals and between programs.", "The hull is built from a list of measured and predicted phases of these elements, in the same method. Most of those were relaxed by a learned potential and then loosely by DFT, which in a few left the potential's cell as it was.", "In our tests the cohesive energies of 22 transition metals missed by 0.4 eV per atom on average, and a compound carries its elements' errors in proportion.", "In our tests the cohesive energies of Th to Cm missed by up to 1 eV per atom.", "A label such as O1 counts that element's sites, in the structure's order.", "The formation energy is relative to hcp Sc (ferromagnetic in r²SCAN, unlike the real metal; the moments lower that metal by about 40 meV per Sc atom), α-U and O₂ molecules.", "Our list of phases has no other structure of this formula, so none was compared.", "Uranium has no stable isotope, so this crystal is radioactive.", "Where empty 5f levels set the gap, that in r²SCAN can be far narrower than a hybrid functional's, and we haven't tested it against measurement.", "With spin–orbit coupling a gap in r²SCAN is usually too narrow, so it needn't be nearer the real one than the gap without."], "values": {"formation_energy_eV_per_atom": -3.62, "energy_above_hull_meV_per_atom": 0, "cohesive_energy_eV_per_atom": 7.02, "band_gap_eV": 2.19, "gap_is_direct": false, "least_direct_gap_eV": 2.26, "density_g_per_cm3": 6.08, "volume_Å3_per_atom": 12.86, "magnetic_order": "none", "formation_energy_with_spin_orbit_eV_per_atom": -3.651, "band_gap_with_spin_orbit_eV": 2.0, "least_direct_gap_with_spin_orbit_eV": 2.05, "dimensions_of_bonding": 3, "is_polar": false, "nearest_neighbours_Å": {"U–O": 2.08, "Sc–O": 2.1}, "neighbours": {"Sc": "6 O (2 at 2.10 and 4 at 2.12 Å) [ScO₆ octahedron, angles 76 to 102°]", "U": "6 O (4 at 2.08 and 2 at 2.09 Å) [UO₆ octahedron, angles 78 to 102°]", "O1": "1 U at 2.09 Å and 2 Sc at 2.10 Å", "O2": "1 U at 2.08 Å and 2 Sc at 2.12 Å"}, "shortest_distances_of_other_pairs_Å": {"Sc–Sc": 3.24, "Sc–U": 3.29}, "lowest_mixture_of_other_formulas": [{"formula": "Sc6UO12", "space_group": "R-3", "share_of_atoms": 0.704, "formation_energy_eV_per_atom": -3.739, "structure_is_by_analogy": true}, {"formula": "UO3", "space_group": "I4/mmm", "share_of_atoms": 0.296, "formation_energy_eV_per_atom": -3.24, "structure_is_from": "our own calculations"}], "energy_above_that_mixture_meV_per_atom": -29}, "structure": {"cell": {"a": 4.857, "c": 9.815}, "sites": [["Sc", "4e", 0, 0, 0.3348], ["U", "2a", 0, 0, 0], ["O", "4f", 0.3048, 0.3048, 0], ["O", "8j", 0.3092, 0.3092, 0.3356]], "relaxed_in": "r²SCAN", "before_relaxation": {"source": "a calculated one from the Alexandria database", "space_group": "P4_2/mnm", "cell": {"a": 4.905, "c": 9.857}, "sites": [["Sc", "4e", 0, 0, 0.3352], ["U", "2a", 0, 0, 0], ["O", "4f", 0.3046, 0.3046, 0], ["O", "8j", 0.3095, 0.3095, 0.336]]}}, "notes_on_the_results": {"notes": ["Through its 6 O, Sc shares edges with 1 Sc and 1 U, and corners with 4 Sc (Sc–O–Sc 128°) and 4 U. Through its 6 O, U shares edges with 2 Sc, and corners with 8 Sc.", "The relaxed crystal is itself among the listed phases, one from Alexandria.", "No moments survive from a start with parallel spins.", "The band gap is indirect, from a point near k = (0.09, 0.09, 0) to M. The least direct gap lies at a point near k = (0.13, 0.13, 0). Here k is in the reciprocal axes of the conventional cell."]}, "run_times": {"relaxation_and_ground_state": ["The learned potential PET-OMat, first guess at the structure, which DFT may not use (18 atoms): 10 s on 4 vCPUs (Intel Xeon).", "r²SCAN single point, 3 runs (18 atoms): from 9 s (32 k-points) to 11 s (192 k-points) on 4 vCPUs, summing to 31 s.", "r²SCAN relaxation (18 atoms, 75 k-points, 8 steps): 48 s on 4 vCPUs (Intel Xeon 6975P-C).", "r²SCAN single point with band energies, 3 runs (18 atoms, 75 k-points): from 7 s (bands at 7 k-points) to 17 s (bands at 21 k-points) on 4 vCPUs, summing to 38 s.", "r²SCAN+SOC single point with band energies, 2 runs (18 atoms, 32 k-points): 11 s (with a search for the band edges over many further k-points) and 13 s (bands at 14 k-points) on 16 vCPUs (AMD EPYC).", "Together these used 15 vCPU-minutes."]}}